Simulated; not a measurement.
{"formula": "Y2Bi2O7", "space_group": "P2_1", "property": "effective masses", "method": {"name": "r²SCAN without spin–orbit coupling or phonons, as the bare bands' conductivity masses, averaged over each edge's carriers at 300 K", "program": "The DFT code and BoltzTraP2 26.3.1", "known_error": "We have no test on bands as narrow as its electrons' and holes', whose masses depend strongly on the functional, and whose real carriers often hop as small polarons."}, "notes": ["A carrier's mass is the harmonic mean over directions.", "The distance to the next band is the least at one k-point, among the states within 0.1 eV of the edge.", "Spin–orbit coupling on its heavy atoms can change the masses markedly.", "Values are capped at 50 mₑ. A heavier mass is only rough, and the interpolation's noise can make it far too light.", "Coordinates of k are in the reciprocal axes of the conventional cell.", "The remaining notes are on the crystal's structure and ground state.", "The gap in r²SCAN is typically 20 to 30% too narrow, by our tests."], "values": {"electron_mass_mₑ": 4.5, "electron_masses_by_direction_mₑ": {"along b": 1.6, "at 17° from the normal to the bc plane": 45, "at 17° from c": "over 50"}, "electron_density_of_states_mass_mₑ": 5.6, "effective_density_of_conduction_states_at_300_K_per_cm3": 3.3e+20, "conduction_bottom_at": "zone-boundary point k = (0, 0, 0.5)", "distance_to_the_next_conduction_band_eV": 0.21, "hole_mass_mₑ": 11, "hole_masses_by_direction_mₑ": {"along b": 7.4, "at 2° from a": 12, "at 2° from the normal to the ab plane": 23}, "hole_density_of_states_mass_mₑ": 15, "effective_density_of_valence_states_at_300_K_per_cm3": 1.5e+21, "valence_top_at": "zone-boundary point k = (0, 0.5, 0)", "distance_to_the_next_valence_band_eV": 0.0}, "structure": {"cell": {"a": 8.407, "b": 5.556, "c": 13.847, "beta": 98.23}, "sites": [["Y", "2a", 0.1226, 0, 0.0432], ["Y", "2a", 0.2721, 0.4428, 0.8702], ["Y", "2a", 0.3116, 0.8717, 0.6494], ["Y", "2a", 0.3209, 0.4459, 0.4519], ["Bi", "2a", 0.0061, 0.931, 0.7918], ["Bi", "2a", 0.0081, 0.4243, 0.5993], ["Bi", "2a", 0.3529, 0.9379, 0.2923], ["Bi", "2a", 0.4294, 0.4512, 0.154], ["O", "2a", 0.0499, 0.2257, 0.9053], ["O", "2a", 0.1023, 0.7177, 0.9246], ["O", "2a", 0.1195, 0.7049, 0.522], ["O", "2a", 0.141, 0.6971, 0.33], ["O", "2a", 0.1439, 0.5886, 0.7219], ["O", "2a", 0.1635, 0.1692, 0.3759], ["O", "2a", 0.2127, 0.2267, 0.5837], ["O", "2a", 0.2118, 0.2551, 0.1756], ["O", "2a", 0.3096, 0.7795, 0.1411], ["O", "2a", 0.3329, 0.0815, 0.8129], ["O", "2a", 0.3792, 0.3149, 0.0172], ["O", "2a", 0.4404, 0.5465, 0.3123], ["O", "2a", 0.4527, 0.6426, 0.7853], ["O", "2a", 0.4648, 0.7017, 0.5518]], "relaxed_in": "r²SCAN", "starting_structure": "a calculated one from the Alexandria database"}, "ground_state": {"method": "r²SCAN", "program": "dft", "energy_above_hull_meV_per_atom": 76, "magnetic_order": "none"}, "notes_on_the_results": {"notes": ["Electrons, whose edge lies at the zone-boundary point k = (0, 0, 0.5): 1.57 mₑ along b, 44.8 at 17° from the normal to the bc plane and 65 at 17° from c, with a harmonic mean of 4.45. Their density-of-states mass, with all bands and valleys, is 5.61 mₑ. At the edge's own wavevector, the next band lies 0.54 eV higher. Among the states within 0.1 eV of the edge, that vertical distance falls to about 0.21 eV.", "Two bands meet at the valence top, to within 5 meV."]}, "run_times": {"this_property": ["r²SCAN single point with band energies, 6 runs (44 atoms, 18 k-points): from 19 s (bands at 2 k-points) to 3.8 min (bands at 320 k-points) on 16 vCPUs (AMD EPYC), summing to 12 min.", "BoltzTraP2, band interpolation and Boltzmann transport (44 atoms, 7 bands, 266 irreducible k-points): 3 s on 4 vCPUs (Intel Xeon).", "Together these used 3.2 vCPU-hours."]}}